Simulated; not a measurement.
{"formula": "Rb2Hg2PdBr2Cl6", "space_group": "C2/m", "property": "electric field gradients and quadrupole couplings", "method": {"name": "r²SCAN+rVV10", "program": "dft", "known_error": "These runs use's own PAW data, which differ from the ground state's."}, "notes": ["The gradients are for atoms at rest. Vzz is the tensor's principal value of largest size. A coupling is the size of eQVzz/h, for the isotope's tabulated quadrupole moment Q (Stone, IAEA, INDC(NDS)-0833, 2021). A site's number counts its element's sites in the structure's order.", "Spin–orbit coupling is left out, which can move the gradients at and beside Hg. In our tests it moved some heavy elements' by next to nothing, and Bi's in Bi₂Se₃ by over half.", "We haven't compared a gradient at Hg with measurement, so the known error doesn't cover it.", "The remaining notes are on the crystal's structure and ground state.", "In our tests on compounds of Rh, Ir, Pd, Pt or Au with oxygen or a halogen, the gap in r²SCAN+rVV10 was typically 30 to 50% narrower than HSE06's, which may itself be too wide."], "values": {"sites": {"Rb": {"Vzz_1e21_V_per_m2": -2.52, "asymmetry": 0.34, "isotope": "87Rb", "quadrupole_coupling_size_MHz": 8.15, "highest_NQR_line_MHz": 4.15}, "Hg": {"Vzz_1e21_V_per_m2": -48.6, "asymmetry": 0.25, "Vzz_axis": "along its bonds to Br and Cl", "isotope": "201Hg", "quadrupole_coupling_size_MHz": 455, "highest_NQR_line_MHz": 230}, "Pd": {"Vzz_1e21_V_per_m2": null}, "Br": {"Vzz_1e21_V_per_m2": 45.7, "asymmetry": 0.15, "isotope": "79Br", "quadrupole_coupling_size_MHz": 341, "highest_NQR_line_MHz": 171}, "Cl1": {"Vzz_1e21_V_per_m2": 20.4, "asymmetry": 0.08, "isotope": "35Cl", "quadrupole_coupling_size_MHz": 40.3, "highest_NQR_line_MHz": 20.2}, "Cl2": {"Vzz_1e21_V_per_m2": 16.2, "asymmetry": 0.31, "isotope": "35Cl", "quadrupole_coupling_size_MHz": 31.9, "highest_NQR_line_MHz": 16.2}}}, "structure": {"cell": {"a": 11.573, "b": 6.724, "c": 9.838, "beta": 108.91}, "sites": [["Rb", "4i", 0.3901, 0, 0.1601], ["Hg", "4i", 0.1287, 0, 0.3986], ["Pd", "2a", 0, 0, 0], ["Br", "4i", 0.353, 0, 0.5056], ["Cl", "4i", 0.0863, 0, 0.694], ["Cl", "8j", 0.1305, 0.2402, 0.1351]], "relaxed_in": "r²SCAN+rVV10", "starting_structure": "a calculated one from the Open Quantum Materials Database"}, "ground_state": {"method": "r²SCAN+rVV10", "program": "dft", "energy_above_hull_meV_per_atom": 0, "magnetic_order": "none"}, "notes_on_the_results": {"notes": ["In 10²¹ V/m², Vzz comes out as −19.2 (asymmetry 0.02) at Pd. That isn't given as a value, since it's what is left of large parts that cancel, on which our codes have disagreed."]}, "run_times": {"this_property": ["r²SCAN+rVV10 single point with electric field gradients (13 atoms, 120 k-points): 74 s on 4 vCPUs (Intel Xeon)."]}}